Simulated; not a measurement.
{"formula": "KGd(CO3)F2", "space_group": "Fddd", "property": "effective masses", "method": {"name": "r²SCAN without spin–orbit coupling or phonons, as the bare bands' conductivity masses, averaged over each edge's carriers at 300 K", "program": "The DFT code and BoltzTraP2 26.3.1", "known_error": "We have no test on magnets or on bands as narrow as its electrons' and holes', whose masses depend strongly on the functional, and whose real carriers often hop as small polarons."}, "notes": ["A carrier's mass is the harmonic mean over directions.", "The distance to the next band is the least at one k-point, among the states within 0.1 eV of the edge.", "A density-of-states mass is that of one band with both spins which would hold as many carriers.", "Spin–orbit coupling on its heavy atoms can change the masses markedly.", "The moments are held in their order, which a real crystal may have lost at 300 K. Another order, even of nearly the same energy, can halve or double a heavy mass.", "Values are capped at 50 mₑ. A heavier mass is only rough, and the interpolation's noise can make it far too light.", "Coordinates of k are in the reciprocal axes of the conventional cell.", "The remaining notes are on the crystal's structure and ground state.", "The gap in r²SCAN is typically 20 to 30% too narrow, by our tests.", "r²SCAN can choose the wrong magnetic order, or give one to a crystal that really has none."], "caution": "Some of these results are doubtful; see the notes after them.", "structure": {"origin_choice": 2, "cell": {"a": 6.992, "b": 11.133, "c": 21.879}, "sites": [["K", "16g", 0.125, 0.125, 0.0428], ["Gd", "16f", 0.125, 0.4423, 0.125], ["C", "16g", 0.125, 0.125, 0.503], ["O", "16g", 0.125, 0.125, 0.5625], ["O", "32h", 0.035, 0.3755, 0.0255], ["F", "32h", 0.0605, 0.0197, 0.8909]], "relaxed_in": "r²SCAN", "starting_structure": "a measured one from the Crystallography Open Database"}, "values": {"electron_mass_mₑ": 25, "electron_masses_by_direction_mₑ": {"along c": 11, "along b": 42, "along a": "over 50"}, "electron_density_of_states_mass_mₑ": 10, "effective_density_of_conduction_states_at_300_K_per_cm3": 8.1e+20, "conduction_bottom_at": "Γ", "distance_to_the_next_conduction_band_of_its_spin_eV": 0.0, "distance_to_the_conduction_bottom_of_the_other_spin_eV": 0.99, "hole_mass_mₑ": 11, "hole_masses_by_direction_mₑ": {"along c": 5.1, "along b": 26, "along a": 30}, "hole_density_of_states_mass_mₑ": 10, "effective_density_of_valence_states_at_300_K_per_cm3": 7.9e+20, "valence_top_at": "near k = (0, 0, 0.67)", "distance_to_the_next_valence_band_of_its_spin_eV": 0.0, "distance_to_the_valence_top_of_the_other_spin_eV": 0.04}, "ground_state": {"method": "r²SCAN", "program": "dft", "energy_above_hull_meV_per_atom": 0, "magnetic_order": "ferromagnetic", "kind_of_order_is_decided_in_this_method": false}, "notes_on_the_results": {"notes": ["Electrons, whose edge lies at Γ: 11.4 mₑ along c, 41.5 along b and 95 along a, with a harmonic mean of 24.6. Their density-of-states mass, that of one band with both spins which would hold as many carriers as all their valleys do, is 10.1 mₑ. At the edge's own wavevector, the next band of its spin lies 0.07 eV higher. Among the states within 0.1 eV of the edge, that vertical distance falls to zero. The other spin's edge lies about 0.99 eV higher.", "HSE06 puts the conduction bottom in the other spin, so the electrons' masses may differ from these.", "The conduction bottom is probably gadolinium's empty 4f level, as it chiefly was in 161 of the 162 similar crystals with such heavy electrons whose edges we analysed. The electrons' masses then depend strongly on where that level falls, and in one repeat a second code's was nearly three times as heavy.", "The remaining notes are on the crystal's structure and ground state.", "The magnetic order is undecided, since the lowest states are too close to rank with confidence.", "The gap depends on the order: in r²SCAN and on the same k-points, another state, with opposed spins and no net moment, has a gap that is 0.11 eV wider."]}, "run_times": {"this_property": ["r²SCAN single point with band energies, 9 runs (32 atoms, 96 k-points, spin-polarised): from 26 s (bands at 1 k-point) to 1.7 min (bands at 253 k-points) on 16 vCPUs (AMD EPYC), summing to 9.5 min.", "BoltzTraP2, band interpolation and Boltzmann transport (32 atoms, 36 bands, 511 irreducible k-points): 27 s on 4 vCPUs (AMD EPYC).", "Together these used 2.6 vCPU-hours."]}}